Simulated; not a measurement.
{"material": "amorphous C₈₀H₂₀ at 2.340 g/cm³", "nominal_atomic_percent": {"C": 80.0, "H": 20.0}, "how_its_cells_were_made": "Learned potentials (NEPs) cooled 6 melts of about 116 atoms (starting temperature 4000 K) at 35 to 560 K/ps, at the stated density. Of several coolings of each, the amorphous one of lowest energy was annealed by the learned potential PET-MAD. The amorphous ones were 5 from NEP89. VASP, in r²SCAN+rVV10 without spin, then relaxed each glass's atoms at 0 K. Springs hindered gas molecules from forming while it was hot. The density is an input. So fast a quench leaves far more dangling bonds than a real film has, and the composition may really crystallise or unmix.", "remarks": ["Some of these results are doubtful; see the notes after them."], "cell": "Number 3 of 5. One cell's values scatter about the glass's.", "atoms_in_the_cell": {"C": 94, "H": 24}, "structure": {"method": "A learned potential's quench, last relaxed in r²SCAN+rVV10 by our DFT code.", "cubic_cell_side_angstrom": 9.354, "positions_angstrom": {"C": [[7.02, 1.64, 8.66], [0.36, 7.35, 7.95], [2.47, 6.55, 2.47], [1.38, 2.13, 6.1], [9.16, 0.19, 4.09], [1.77, 1.68, 4.71], [2.97, 4.24, 1.81], [9.14, 5.89, 3.19], [4.37, 4.54, 1.68], [5.38, 3.41, 1.7], [4.07, 2.13, 5.5], [8.73, 3.06, 3.91], [3.66, 8.51, 6.83], [2.38, 3.03, 1.34], [1.55, 7.51, 2.99], [3.09, 1.91, 4.5], [1.13, 0.71, 3.6], [6.01, 8.07, 7.45], [8.68, 3.41, 5.48], [3.72, 6.89, 1.89], [0.19, 7.26, 3.08], [8.28, 5.23, 8.98], [0.57, 3.5, 3.09], [9.26, 2.63, 8.75], [5.49, 8.42, 5.09], [8.25, 1.55, 4.26], [5.43, 2.24, 5.19], [7.03, 0.37, 1.49], [0.58, 3.65, 7.87], [4.12, 5.28, 6.89], [2.75, 9.15, 1.76], [6.33, 9.0, 2.48], [2.1, 9.19, 8.64], [3.54, 5.47, 8.17], [4.38, 8.32, 9.28], [6.42, 2.02, 6.17], [5.32, 2.31, 0.89], [0.77, 4.9, 2.9], [1.24, 2.68, 2.16], [1.64, 8.92, 0.73], [5.59, 5.07, 6.77], [7.85, 2.85, 8.9], [0.47, 0.59, 1.04], [7.6, 3.93, 3.02], [7.72, 6.55, 8.98], [8.63, 8.52, 3.0], [4.56, 5.38, 4.62], [0.14, 5.01, 8.35], [7.18, 5.3, 4.9], [5.61, 2.49, 3.78], [7.21, 8.13, 3.33], [7.91, 8.4, 5.81], [1.19, 8.7, 6.14], [0.99, 6.15, 8.17], [2.15, 8.86, 3.21], [8.29, 7.4, 8.03], [2.07, 5.21, 2.39], [6.1, 6.36, 1.48], [9.29, 8.77, 5.4], [4.5, 8.54, 4.02], [5.9, 5.27, 5.32], [3.99, 8.34, 1.5], [3.42, 8.65, 8.27], [6.77, 6.52, 2.83], [6.47, 6.9, 0.23], [8.2, 4.81, 5.83], [2.01, 1.48, 8.62], [7.69, 5.45, 3.47], [3.13, 8.64, 4.38], [0.47, 3.1, 6.38], [2.34, 1.87, 7.18], [3.67, 1.98, 6.86], [7.42, 8.06, 7.13], [0.98, 8.68, 7.65], [2.38, 5.96, 8.61], [4.67, 1.93, 7.88], [2.93, 2.25, 0.23], [2.12, 5.39, 5.45], [6.03, 1.83, 7.52], [6.26, 3.31, 2.92], [7.84, 2.01, 5.71], [3.55, 5.38, 5.69], [5.61, 7.76, 8.81], [4.69, 5.92, 1.66], [5.04, 8.36, 6.45], [4.28, 2.2, 9.22], [6.44, 1.34, 0.68], [0.61, 1.58, 9.18], [2.63, 8.62, 5.75], [7.38, 4.1, 9.08], [0.88, 1.35, 2.26], [4.96, 8.76, 2.64], [8.49, 9.14, 1.49], [6.88, 8.33, 4.79]], "H": [[3.07, 0.83, 1.71], [0.17, 0.05, 7.81], [3.41, 1.69, 3.49], [1.86, 4.5, 4.87], [8.47, 8.26, 0.84], [7.98, 3.88, 2.0], [1.77, 6.26, 4.91], [9.07, 5.47, 5.79], [6.16, 5.75, 7.4], [5.84, 4.07, 7.11], [7.36, 1.34, 3.67], [4.28, 5.38, 8.95], [1.58, 5.34, 6.38], [5.9, 6.47, 3.46], [6.33, 4.31, 9.12], [2.4, 6.16, 0.31], [7.68, 0.82, 8.38], [4.4, 4.55, 3.93], [7.83, 4.8, 6.84], [8.39, 1.44, 6.45], [4.81, 2.03, 3.25], [4.4, 6.27, 4.02], [1.65, 3.65, 8.06], [1.27, 7.9, 0.78]]}}, "density": {"method": "It's an input.", "g_per_cm3": 2.34}, "pressure": {"method": "The static pressure at that density, in r²SCAN+rVV10 by our DFT code.", "known_error": "It was within 1.5 GPa of VASP's in 19 films. It depends on the quench, and isn't a prediction of a deposited film's stress.", "gpa": -1.0}, "thermal_conductivity": {"method": "Calculated by the harmonic theory of Allen and Feldman, in r²SCAN+rVV10 without spin, by our plane-wave PAW DFT code. That relaxed the cell's atoms again at its volume, to 0.003 eV/Å, and found its force constants by perturbation theory, at 500 eV and the k-point (¼, ¼, ¼). They were interpolated to 4×4×4 wavevectors. The long-ranged forces of the Born charges are left out in this cell, where the filled and empty levels at that k-point, which may be a defect's, lie within 0.5 eV, and the levels there are smeared by 0.05 eV. A mode's diffusivity sums its couplings to the others by the heat flux, and we gave that sum's delta function a Gaussian's standard deviation of 2.7 meV, which is four spacings of the lower half of the modes. The modes have Bose–Einstein statistics, and the structure is frozen at every temperature. Anharmonicity, the long free paths of sound waves, any electrons' heat and a film's interfaces are left out.", "known_error": "It failed its check, and can read far too low. For 17 films of silicon nitride, silicon and carbon at room temperature, it gave a median 0.7 of the measured value, and 0.4 to 1.0 for eight in ten. It told them apart no better than one constant does. Hydrogenated silicon came out at a third of the measured value, and a bulk diamond-like carbon at under a tenth. Three carbon films read 0.8 to 1.5 at room temperature, and 0.4 to 0.9 at 100 K.", "cautions": ["Some of these results are doubtful; see the notes after them."], "at_300_k_w_per_m_k": 1.88, "along_x_y_and_z_at_300_k_w_per_m_k": [2.6, 1.22, 1.81], "by_temperature_w_per_m_k": {"100 K": 0.447, "150 K": 0.831, "200 K": 1.22, "250 K": 1.57, "300 K": 1.88, "400 K": 2.33, "500 K": 2.64, "600 K": 2.84}, "notes_on_the_results": {"cautions": ["In this cell, halving or doubling the Gaussian changes the value at 100 K by 26%."]}}, "notes_on_the_results": {"remarks": ["1 of the 6 melts ended with crystallites or stacked layers, and is left out."]}, "run_times": ["r²SCAN+rVV10 relaxation, perturbation theory and Allen–Feldman sums in our DFT code (118 atoms): 390 s on 16 vCPUs (AMD EPYC)."]}